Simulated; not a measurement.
{"formula": "HoWO4Br", "space_group": "P-1", "property": "band gap under pressure", "method": {"name": "r²SCAN, from cells of slightly less and more volume with the shape and atoms relaxed, at 0 K", "program": "our DFT code", "known_error": "In our tests of r²SCAN on nine mostly stiff crystals without moments, the gap's dE/d ln V was on average 1.0 eV from the measured one and its dE/dP 7 meV per GPa, though a soft crystal's error per GPa can be many times that; none of those tests used our PAW files with 4f in the core."}, "notes": ["With 4f held in the core, the band edges are those of the other electrons, and the real crystal may have a 4f level between them.", "The slopes leave out spin–orbit coupling, which can change them.", "The remaining notes are on the crystal's structure and ground state.", "Ho is calculated as trivalent, with its 4f electrons held in the core, so their moment and levels are left out. Its PAW file is pslibrary's, regenerated with an added f projector that was set by agreement with VASP.", "The gap in r²SCAN is usually too narrow, but the 4f levels that are left out, above all Pr's and Tb's, can really lie inside a wide gap, and make the real one narrower still.", "The ground state's values with spin–orbit coupling are our DFT code's without it, plus the changes that VASP finds in r²SCAN, since our DFT code can't add it with our PAW files that hold 4f electrons in the core."], "structure": {"cell": {"a": 6.936, "b": 7.213, "c": 10.828, "alpha": 102.52, "beta": 108.31, "gamma": 95.06}, "sites": [["Ho", "2i", 0.1235, 0.336, 0.2348], ["Ho", "2i", 0.1674, 0.1014, 0.7317], ["W", "2i", 0.2244, 0.8168, 0.1329], ["W", "2i", 0.2676, 0.585, 0.6253], ["O", "2i", 0.0913, 0.0092, 0.1847], ["O", "2i", 0.149, 0.6283, 0.1981], ["O", "2i", 0.1572, 0.7791, 0.7033], ["O", "2i", 0.1519, 0.7369, 0.9566], ["O", "2i", 0.1607, 0.5018, 0.4467], ["O", "2i", 0.229, 0.3931, 0.6969], ["O", "2i", 0.4654, 0.3474, 0.3333], ["O", "2i", 0.5064, 0.1096, 0.7964], ["Br", "2i", 0.2359, 0.9887, 0.4786], ["Br", "2i", 0.3133, 0.2782, 0.0172]], "relaxed_in": "r²SCAN", "starting_structure": "a calculated one from the Materials Project"}, "values": {"gap_slope_with_pressure_meV_per_GPa": -25.1, "gap_slope_with_log_volume_eV": 1.43, "least_direct_gap_slope_with_log_volume_eV": 1.66, "hydrostatic_bulk_modulus_GPa": 57.1}, "ground_state": {"method": "r²SCAN", "program": "our DFT code", "energy_above_hull_meV_per_atom": 0, "band_gap_eV": 2.94, "band_gap_with_spin_orbit_eV": 2.87, "magnetic_order_without_4f_moments": "none"}, "notes_on_the_results": {"notes": ["With 2% less and more volume (steps of 0.02 in ln V), and the shape and atoms relaxed, the pressure changes by +1.12 and −1.17 GPa, which is a bulk modulus of 57.1 GPa. Each 1% of volume changes a by 0.42%, b by 0.32% and c by 0.32%, and the angles too.", "The r²SCAN gap changes by −32 meV when squeezed and by +26 meV when stretched, so dE/d ln V is 1.43 eV and dE/dP is −25.1 meV per GPa.", "The least direct gap changes by −33 meV when squeezed and by +33 meV when stretched, so its dE/d ln V is 1.66 eV and its dE/dP is −29.0 meV per GPa."]}, "run_times": {"this_property": ["Our DFT code, r²SCAN relaxation in a fixed cell, 11 runs (28 atoms, 84 k-points): from 38 s (3 steps) to 93 s (6 steps) on 16 vCPUs (AMD EPYC), summing to 12 min.", "Our DFT code, r²SCAN single point with band energies, 3 runs (28 atoms, 24 k-points, bands at 54 k-points): 14 to 20 s each on 16 vCPUs (AMD EPYC), summing to 54 s.", "Together these used 3.3 vCPU-hours."]}}